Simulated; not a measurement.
{"formula": "BPO4", "space_group": "I-4", "property": "permittivity and refractive index", "units": {}, "notes": ["The starting structure is a measured one from the Crystallography Open Database, with 6 atoms in the primitive cell.", "A method without structure_from relaxed the crystal itself. Its time sums all of its runs on this crystal, with any search of magnetic orders. A method with structure_from starts from that ground state, whose runs its time leaves out, and so does one with relaxed_again_from, which then relaxes the crystal by its own method. Runs on elements and free atoms, which many crystals share, are mostly left out too. Machines differ, so like runs' times can differ severalfold. K-points are counted before symmetry."], "calculated": {"the local density approximation": [{"method": "LDA", "program": "our DFT code", "structure_from": "LDA", "calculation": "the dielectric response", "qualified_as": {"refractive index": "of the electrons alone, at long wavelengths", "birefringence": "of the electrons alone, at long wavelengths; in size"}, "values": {"static permittivity": 4.85, "electronic permittivity": 2.66, "refractive index": 1.63, "birefringence": 0.00685}, "details": {"static permittivity": "a mean over directions, with 4.7 along a and 5.15 along c of the calculated I-4 cell", "electronic permittivity": "a mean over directions, with 2.66 along a and 2.68 along c of the calculated I-4 cell", "refractive index": "a mean over directions, with 1.63 along a and 1.64 along c of the calculated I-4 cell"}, "vCPU_hours": 0.024, "longest_run": "Our DFT code, LDA DFPT Γ-point phonons, permittivity and Born charges with their ground state (6 atoms, 144 k-points): 22 s on 4 vCPUs (AMD EPYC)"}], "GGAs": [{"method": "BLYP", "program": "our DFT code", "structure_from": "BLYP", "calculation": "the dielectric response", "qualified_as": {"refractive index": "of the electrons alone, at long wavelengths", "birefringence": "of the electrons alone, at long wavelengths; in size"}, "values": {"static permittivity": 5.05, "electronic permittivity": 2.55, "refractive index": 1.6, "birefringence": 0.00448}, "details": {"static permittivity": "a mean over directions, with 4.91 along a and 5.34 along c of the calculated I-4 cell", "electronic permittivity": "a mean over directions, with 2.54 along a and 2.56 along c of the calculated I-4 cell", "refractive index": "a mean over directions, with 1.59 along a and 1.6 along c of the calculated I-4 cell"}, "vCPU_hours": 0.022, "longest_run": "Our DFT code, BLYP DFPT Γ-point phonons, permittivity and Born charges with their ground state (6 atoms, 5×5×5 k-mesh): 20 s on 4 vCPUs (AMD EPYC)"}, {"method": "PBE", "program": "our DFT code", "structure_from": "PBE", "calculation": "the dielectric response", "qualified_as": {"refractive index": "of the electrons alone, at long wavelengths", "birefringence": "of the electrons alone, at long wavelengths; in size"}, "values": {"static permittivity": 4.99, "electronic permittivity": 2.61, "refractive index": 1.61, "birefringence": 0.00608}, "details": {"static permittivity": "a mean over directions, with 4.84 along a and 5.29 along c of the calculated I-4 cell", "electronic permittivity": "a mean over directions, with 2.6 along a and 2.62 along c of the calculated I-4 cell", "refractive index": "a mean over directions, with 1.61 along a and 1.62 along c of the calculated I-4 cell"}, "vCPU_hours": 0.019, "longest_run": "Our DFT code, PBE DFPT Γ-point phonons, permittivity and Born charges with their ground state (6 atoms, 5×5×5 k-mesh): 17 s on 4 vCPUs (AMD EPYC)"}, {"method": "PBEsol", "program": "our DFT code", "structure_from": "PBEsol", "calculation": "the dielectric response", "qualified_as": {"refractive index": "of the electrons alone, at long wavelengths", "birefringence": "of the electrons alone, at long wavelengths; in size"}, "values": {"static permittivity": 4.92, "electronic permittivity": 2.65, "refractive index": 1.63, "birefringence": 0.00666}, "details": {"static permittivity": "a mean over directions, with 4.77 along a and 5.22 along c of the calculated I-4 cell", "electronic permittivity": "a mean over directions, with 2.64 along a and 2.66 along c of the calculated I-4 cell", "refractive index": "a mean over directions, with 1.62 along a and 1.63 along c of the calculated I-4 cell"}, "vCPU_hours": 0.019, "longest_run": "Our DFT code, PBEsol DFPT Γ-point phonons, permittivity and Born charges with their ground state (6 atoms, 128 k-points): 17 s on 4 vCPUs (AMD EPYC)"}, {"method": "PBEsol", "program": "our DFT code", "structure_from": "r²SCAN", "calculation": "the electrons' response", "qualified_as": {"electronic permittivity": "on the structure from r²SCAN", "refractive index": "on the structure from r²SCAN, of the electrons alone, at long wavelengths", "birefringence": "on the structure from r²SCAN, of the electrons alone, at long wavelengths; in size"}, "values": {"electronic permittivity": 2.64, "refractive index": 1.63, "birefringence": 0.00795}, "details": {"electronic permittivity": "a mean over directions, with 2.64 along a and 2.66 along c of the calculated I-4 cell", "refractive index": "a mean over directions, with 1.62 along a and 1.63 along c of the calculated I-4 cell"}, "vCPU_hours": 0.021, "longest_run": "Our DFT code, PBEsol DFPT permittivity and Born charges with their ground state (6 atoms, 144 k-points): 18 s on 4 vCPUs (AMD EPYC)"}, {"method": "revPBE", "program": "our DFT code", "structure_from": "revPBE", "calculation": "the dielectric response", "qualified_as": {"refractive index": "of the electrons alone, at long wavelengths", "birefringence": "of the electrons alone, at long wavelengths; in size"}, "values": {"static permittivity": 5.04, "electronic permittivity": 2.57, "refractive index": 1.6, "birefringence": 0.00582}, "details": {"static permittivity": "a mean over directions, with 4.89 along a and 5.33 along c of the calculated I-4 cell", "electronic permittivity": "a mean over directions, with 2.57 along a and 2.59 along c of the calculated I-4 cell", "refractive index": "a mean over directions, with 1.6 along a and 1.61 along c of the calculated I-4 cell"}, "vCPU_hours": 0.022, "longest_run": "Our DFT code, revPBE DFPT Γ-point phonons, permittivity and Born charges with their ground state (6 atoms, 5×5×5 k-mesh): 20 s on 4 vCPUs (AMD EPYC)"}, {"method": "RPBE", "program": "our DFT code", "structure_from": "RPBE", "calculation": "the dielectric response", "qualified_as": {"refractive index": "of the electrons alone, at long wavelengths", "birefringence": "of the electrons alone, at long wavelengths; in size"}, "values": {"static permittivity": 5.06, "electronic permittivity": 2.57, "refractive index": 1.6, "birefringence": 0.00592}, "details": {"static permittivity": "a mean over directions, with 4.91 along a and 5.36 along c of the calculated I-4 cell", "electronic permittivity": "a mean over directions, with 2.56 along a and 2.58 along c of the calculated I-4 cell", "refractive index": "a mean over directions, with 1.6 along a and 1.61 along c of the calculated I-4 cell"}, "vCPU_hours": 0.019, "longest_run": "Our DFT code, RPBE DFPT Γ-point phonons, permittivity and Born charges with their ground state (6 atoms, 5×5×5 k-mesh): 17 s on 4 vCPUs (AMD EPYC)"}], "GGAs with dispersion forces": [{"method": "PBE+D3", "program": "our DFT code", "structure_from": "PBE+D3", "calculation": "the dielectric response", "qualified_as": {"refractive index": "of the electrons alone, at long wavelengths", "birefringence": "of the electrons alone, at long wavelengths; in size"}, "values": {"static permittivity": 4.99, "electronic permittivity": 2.65, "refractive index": 1.63, "birefringence": 0.00911}, "details": {"static permittivity": "a mean over directions, with 4.82 along a and 5.35 along c of the calculated I-4 cell", "electronic permittivity": "a mean over directions, with 2.64 along a and 2.67 along c of the calculated I-4 cell"}, "vCPU_hours": 0.022, "longest_run": "Our DFT code, PBE+D3 DFPT Γ-point phonons, permittivity and Born charges with their ground state (6 atoms, 144 k-points): 20 s on 4 vCPUs (AMD EPYC)"}, {"method": "revPBE+D3", "program": "our DFT code", "structure_from": "revPBE+D3", "calculation": "the dielectric response", "qualified_as": {"refractive index": "of the electrons alone, at long wavelengths", "birefringence": "of the electrons alone, at long wavelengths; in size"}, "values": {"static permittivity": 5.03, "electronic permittivity": 2.66, "refractive index": 1.63, "birefringence": 0.0123}, "details": {"static permittivity": "a mean over directions, with 4.83 along a and 5.43 along c of the calculated I-4 cell", "electronic permittivity": "a mean over directions, with 2.65 along a and 2.69 along c of the calculated I-4 cell", "refractive index": "a mean over directions, with 1.63 along a and 1.64 along c of the calculated I-4 cell"}, "vCPU_hours": 0.023, "longest_run": "Our DFT code, revPBE+D3 DFPT Γ-point phonons, permittivity and Born charges with their ground state (6 atoms, 144 k-points): 21 s on 4 vCPUs (AMD EPYC)"}], "meta-GGAs": [{"method": "r²SCAN", "program": "our DFT code", "structure_from": "r²SCAN", "calculation": "the dielectric response", "qualified_as": {"refractive index": "of the electrons alone, at long wavelengths", "birefringence": "of the electrons alone, at long wavelengths; in size"}, "values": {"static permittivity": 4.77, "electronic permittivity": 2.53, "refractive index": 1.59, "birefringence": 0.00632}, "details": {"static permittivity": "a mean over directions, with 4.61 along a and 5.09 along c of the calculated I-4 cell", "electronic permittivity": "a mean over directions, with 2.52 along a and 2.54 along c of the calculated I-4 cell"}, "vCPU_hours": 0.064, "longest_run": "Our DFT code, r²SCAN DFPT Γ-point phonons, permittivity and Born charges with their ground state (6 atoms, 144 k-points): 58 s on 4 vCPUs (AMD EPYC)"}, {"method": "r²SCAN", "program": "VASP 6.6.1", "structure_from": "r²SCAN", "calculation": "the dielectric response", "qualified_as": {"refractive index": "of the electrons alone, at long wavelengths", "birefringence": "of the electrons alone, at long wavelengths; in size"}, "notes": ["VASP calculated the response to a field from finite fields, and the vibrations at Γ from displacements in r²SCAN, for the crystal as our DFT code relaxed it."], "values": {"static permittivity": 4.82, "electronic permittivity": 2.53, "refractive index": 1.59, "birefringence": 0.00666}, "details": {"static permittivity": "a mean over directions, with 4.66 along a and 5.15 along c of the calculated I-4 cell", "electronic permittivity": "a mean over directions, with 2.52 along a and 2.54 along c of the calculated I-4 cell", "refractive index": "a mean over directions, with 1.59 along a and 1.6 along c of the calculated I-4 cell"}}, {"method": "r²SCAN", "program": "our DFT code", "structure_from": "r²SCAN+rVV10", "calculation": "the dielectric response", "qualified_as": {"refractive index": "of the electrons alone, at long wavelengths", "birefringence": "of the electrons alone, at long wavelengths; in size"}, "values": {"electronic permittivity": 2.56, "refractive index": 1.6, "birefringence": 0.00818}, "details": {"electronic permittivity": "a mean over directions, with 2.55 along a and 2.58 along c of the calculated I-4 cell", "refractive index": "a mean over directions, with 1.6 along a and 1.61 along c of the calculated I-4 cell"}, "vCPU_hours": 0.48, "longest_run": "Our DFT code, r²SCAN+rVV10 finite-difference Γ-point phonons with their ground state (6 atoms, 144 k-points): 1.7 min on 16 vCPUs (Intel Xeon)", "time_is_shared_with": ["r²SCAN+rVV10"]}, {"method": "r²SCAN", "program": "our DFT code", "structure_from": "r²SCAN+D4", "calculation": "the dielectric response", "qualified_as": {"refractive index": "of the electrons alone, at long wavelengths", "birefringence": "of the electrons alone, at long wavelengths; in size"}, "values": {"electronic permittivity": 2.55, "refractive index": 1.6, "birefringence": 0.00754}, "details": {"electronic permittivity": "a mean over directions, with 2.54 along a and 2.56 along c of the calculated I-4 cell", "refractive index": "a mean over directions, with 1.59 along a and 1.6 along c of the calculated I-4 cell"}, "vCPU_hours": 0.063, "longest_run": "Our DFT code, r²SCAN+D4 finite-difference Γ-point phonons with their ground state (6 atoms, 144 k-points): 37 s on 4 vCPUs (AMD EPYC)", "time_is_shared_with": ["r²SCAN+D4"]}, {"method": "r²SCAN with independent particles and r²SCAN's gap", "program": "our DFT code", "structure_from": "r²SCAN", "calculation": "an absorption spectrum", "qualified_as": {"electronic permittivity": "a mean over directions"}, "values": {"electronic permittivity": 2.61}, "vCPU_hours": 0.031, "longest_run": "Our DFT code, r²SCAN single point with independent-particle optics (6 atoms, 245 k-points, 19 empty bands): 20 s on 4 vCPUs (AMD EPYC)", "time_is_shared_with": ["r²SCAN with independent particles and r²SCAN's gap, at 589 nm", "r²SCAN with independent particles and r²SCAN's gap, at long wavelengths"]}, {"method": "r²SCAN with independent particles and r²SCAN's gap, at 589 nm", "program": "our DFT code", "structure_from": "r²SCAN", "calculation": "an absorption spectrum", "qualified_as": {"refractive index": "a mean over directions", "birefringence": "in size"}, "values": {"refractive index": 1.63, "birefringence": 0.0137}, "vCPU_hours": 0.031, "longest_run": "Our DFT code, r²SCAN single point with independent-particle optics (6 atoms, 245 k-points, 19 empty bands): 20 s on 4 vCPUs (AMD EPYC)", "time_is_shared_with": ["r²SCAN with independent particles and r²SCAN's gap", "r²SCAN with independent particles and r²SCAN's gap, at long wavelengths"]}, {"method": "r²SCAN with independent particles and r²SCAN's gap, at long wavelengths", "program": "our DFT code", "structure_from": "r²SCAN", "calculation": "an absorption spectrum", "qualified_as": {"refractive index": "a mean over directions", "birefringence": "in size"}, "values": {"refractive index": 1.61, "birefringence": 0.0134}, "vCPU_hours": 0.031, "longest_run": "Our DFT code, r²SCAN single point with independent-particle optics (6 atoms, 245 k-points, 19 empty bands): 20 s on 4 vCPUs (AMD EPYC)", "time_is_shared_with": ["r²SCAN with independent particles and r²SCAN's gap", "r²SCAN with independent particles and r²SCAN's gap, at 589 nm"]}, {"method": "r²SCAN+D3", "program": "our DFT code", "structure_from": "r²SCAN+D3", "calculation": "the dielectric response", "qualified_as": {"refractive index": "of the electrons alone, at long wavelengths", "birefringence": "of the electrons alone, at long wavelengths; in size"}, "values": {"static permittivity": 4.78, "electronic permittivity": 2.55, "refractive index": 1.6, "birefringence": 0.00764}, "details": {"static permittivity": "a mean over directions, with 4.61 along a and 5.11 along c of the calculated I-4 cell", "electronic permittivity": "a mean over directions, with 2.54 along a and 2.56 along c of the calculated I-4 cell", "refractive index": "a mean over directions, with 1.59 along a and 1.6 along c of the calculated I-4 cell"}, "vCPU_hours": 0.047, "longest_run": "Our DFT code, r²SCAN+D3 DFPT Γ-point phonons, permittivity and Born charges with their ground state (6 atoms, 144 k-points): 42 s on 4 vCPUs (AMD EPYC)"}, {"method": "r²SCAN+D4", "program": "our DFT code", "structure_from": "r²SCAN+D4", "calculation": "the dielectric response", "values": {"static permittivity": 4.78}, "details": {"static permittivity": "a mean over directions, with 4.61 along a and 5.11 along c of the calculated I-4 cell"}, "vCPU_hours": 0.063, "longest_run": "Our DFT code, r²SCAN+D4 finite-difference Γ-point phonons with their ground state (6 atoms, 144 k-points): 37 s on 4 vCPUs (AMD EPYC)", "time_is_shared_with": ["r²SCAN"]}, {"method": "r²SCAN+rVV10", "program": "our DFT code", "structure_from": "r²SCAN+rVV10", "calculation": "the dielectric response", "values": {"static permittivity": 4.8}, "details": {"static permittivity": "a mean over directions, with 4.62 along a and 5.15 along c of the calculated I-4 cell"}, "vCPU_hours": 0.48, "longest_run": "Our DFT code, r²SCAN+rVV10 finite-difference Γ-point phonons with their ground state (6 atoms, 144 k-points): 1.7 min on 16 vCPUs (Intel Xeon)", "time_is_shared_with": ["r²SCAN"]}], "hybrid functionals": [{"method": "B3LYP", "program": "our DFT code", "structure_from": "B3LYP", "calculation": "the dielectric response", "qualified_as": {"refractive index": "of the electrons alone, at long wavelengths", "birefringence": "of the electrons alone, at long wavelengths; in size"}, "values": {"static permittivity": 4.69, "electronic permittivity": 2.43, "refractive index": 1.56, "birefringence": 0.00334}, "details": {"static permittivity": "a mean over directions, with 4.55 along a and 4.95 along c of the calculated I-4 cell", "electronic permittivity": "a mean over directions, with 2.42 along a and 2.43 along c of the calculated I-4 cell"}, "vCPU_hours": 0.8, "longest_run": "Our DFT code, B3LYP DFPT Γ-point phonons with their ground state (6 atoms, 5×5×5 k-mesh): 2.3 min on 16 vCPUs (AMD EPYC)"}, {"method": "HSE06", "program": "our DFT code", "structure_from": "HSE06", "calculation": "the dielectric response", "qualified_as": {"refractive index": "of the electrons alone, at long wavelengths", "birefringence": "of the electrons alone, at long wavelengths; in size"}, "values": {"static permittivity": 4.6, "electronic permittivity": 2.45, "refractive index": 1.57, "birefringence": 0.00447}, "details": {"static permittivity": "a mean over directions, with 4.46 along a and 4.87 along c of the calculated I-4 cell", "electronic permittivity": "a mean over directions, with 2.45 along a and 2.46 along c of the calculated I-4 cell", "refractive index": "a mean over directions, with 1.56 along a and 1.57 along c of the calculated I-4 cell"}, "vCPU_hours": 1.3, "longest_run": "Our DFT code, HSE06 DFPT permittivity and Born charges with their ground state (6 atoms, 4×4×4 k-mesh, 4×4×4 k-mesh for the field's response in a reduced basis, 8×8×8 k-mesh for the sum of the electric susceptibility, 3×3×3 k-mesh for the exact exchange in that response): 2.6 min on 16 vCPUs (Intel Xeon)"}, {"method": "HSE06", "program": "our DFT code", "structure_from": "r²SCAN", "calculation": "the electrons' response", "qualified_as": {"electronic permittivity": "on the structure from r²SCAN", "refractive index": "on the structure from r²SCAN, of the electrons alone, at long wavelengths", "birefringence": "on the structure from r²SCAN, of the electrons alone, at long wavelengths; in size"}, "values": {"electronic permittivity": 2.49, "refractive index": 1.58, "birefringence": 0.00603}, "details": {"electronic permittivity": "a mean over directions, with 2.48 along a and 2.5 along c of the calculated I-4 cell"}, "vCPU_hours": 0.56, "longest_run": "Our DFT code, HSE06 DFPT permittivity and Born charges with their ground state (6 atoms, 4×4×4 k-mesh, 4×4×4 k-mesh for the field's response in a reduced basis, 8×8×8 k-mesh for the sum of the electric susceptibility, 3×3×3 k-mesh for the exact exchange in that response): 2.0 min on 16 vCPUs (AMD EPYC)"}, {"method": "HSE06+D3", "program": "our DFT code", "structure_from": "HSE06+D3", "calculation": "the dielectric response", "qualified_as": {"refractive index": "of the electrons alone, at long wavelengths", "birefringence": "of the electrons alone, at long wavelengths; in size"}, "values": {"static permittivity": 4.61, "electronic permittivity": 2.5, "refractive index": 1.58, "birefringence": 0.00664}, "details": {"static permittivity": "a mean over directions, with 4.46 along a and 4.92 along c of the calculated I-4 cell", "electronic permittivity": "a mean over directions, with 2.49 along a and 2.51 along c of the calculated I-4 cell"}, "vCPU_hours": 3.5, "longest_run": "Our DFT code, HSE06+D3 DFPT Γ-point phonons with their ground state (6 atoms, 6×6×6 k-mesh): 12 min on 16 vCPUs (AMD EPYC)"}, {"method": "HSEsol", "program": "our DFT code", "structure_from": "HSEsol", "calculation": "the dielectric response", "qualified_as": {"refractive index": "of the electrons alone, at long wavelengths", "birefringence": "of the electrons alone, at long wavelengths; in size"}, "values": {"static permittivity": 4.57, "electronic permittivity": 2.48, "refractive index": 1.57, "birefringence": 0.00471}, "details": {"static permittivity": "a mean over directions, with 4.44 along a and 4.85 along c of the calculated I-4 cell", "electronic permittivity": "a mean over directions, with 2.48 along a and 2.49 along c of the calculated I-4 cell", "refractive index": "a mean over directions, with 1.57 along a and 1.58 along c of the calculated I-4 cell"}, "vCPU_hours": 1.8, "longest_run": "Our DFT code, HSEsol DFPT Γ-point phonons with their ground state (6 atoms, 6×6×6 k-mesh): 4.0 min on 16 vCPUs (AMD EPYC)"}, {"method": "PBE0", "program": "our DFT code", "structure_from": "PBE0", "calculation": "the dielectric response", "qualified_as": {"refractive index": "of the electrons alone, at long wavelengths", "birefringence": "of the electrons alone, at long wavelengths; in size"}, "values": {"static permittivity": 4.6, "electronic permittivity": 2.45, "refractive index": 1.57, "birefringence": 0.00442}, "details": {"static permittivity": "a mean over directions, with 4.46 along a and 4.87 along c of the calculated I-4 cell", "electronic permittivity": "a mean over directions, with 2.45 along a and 2.46 along c of the calculated I-4 cell", "refractive index": "a mean over directions, with 1.56 along a and 1.57 along c of the calculated I-4 cell"}, "vCPU_hours": 1.9, "longest_run": "Our DFT code, PBE0 DFPT Γ-point phonons with their ground state (6 atoms, 128 k-points): 6.3 min on 16 vCPUs (AMD EPYC)"}, {"method": "r²SCAN with independent particles and HSE06's gap", "program": "our DFT code", "structure_from": "r²SCAN", "calculation": "an absorption spectrum", "qualified_as": {"electronic permittivity": "a mean over directions"}, "values": {"electronic permittivity": 2.48}, "vCPU_hours": 0.079, "longest_run": "Our DFT code, r²SCAN single point with independent-particle optics (6 atoms, 245 k-points, 19 empty bands): 15 s on 4 vCPUs (AMD EPYC)", "time_is_shared_with": ["r²SCAN with independent particles and HSE06's gap, at 589 nm", "r²SCAN with independent particles and HSE06's gap, at long wavelengths"]}, {"method": "r²SCAN with independent particles and HSE06's gap, at 589 nm", "program": "our DFT code", "structure_from": "r²SCAN", "calculation": "an absorption spectrum", "qualified_as": {"refractive index": "a mean over directions", "birefringence": "in size"}, "values": {"refractive index": 1.58, "birefringence": 0.0127}, "vCPU_hours": 0.079, "longest_run": "Our DFT code, r²SCAN single point with independent-particle optics (6 atoms, 245 k-points, 19 empty bands): 15 s on 4 vCPUs (AMD EPYC)", "time_is_shared_with": ["r²SCAN with independent particles and HSE06's gap", "r²SCAN with independent particles and HSE06's gap, at long wavelengths"]}, {"method": "r²SCAN with independent particles and HSE06's gap, at long wavelengths", "program": "our DFT code", "structure_from": "r²SCAN", "calculation": "an absorption spectrum", "qualified_as": {"refractive index": "a mean over directions", "birefringence": "in size"}, "values": {"refractive index": 1.58, "birefringence": 0.0125}, "vCPU_hours": 0.079, "longest_run": "Our DFT code, r²SCAN single point with independent-particle optics (6 atoms, 245 k-points, 19 empty bands): 15 s on 4 vCPUs (AMD EPYC)", "time_is_shared_with": ["r²SCAN with independent particles and HSE06's gap", "r²SCAN with independent particles and HSE06's gap, at 589 nm"]}, {"method": "r²SCAN0", "program": "our DFT code", "structure_from": "r²SCAN0", "calculation": "the dielectric response", "qualified_as": {"refractive index": "of the electrons alone, at long wavelengths", "birefringence": "of the electrons alone, at long wavelengths; in size"}, "values": {"static permittivity": 4.52, "electronic permittivity": 2.42, "refractive index": 1.56, "birefringence": 0.00499}, "details": {"static permittivity": "a mean over directions, with 4.38 along a and 4.81 along c of the calculated I-4 cell", "electronic permittivity": "a mean over directions, with 2.42 along a and 2.43 along c of the calculated I-4 cell", "refractive index": "a mean over directions, with 1.55 along a and 1.56 along c of the calculated I-4 cell"}, "vCPU_hours": 1.2, "longest_run": "Our DFT code, r²SCAN0 DFPT Γ-point phonons with their ground state (6 atoms, 6×6×6 k-mesh): 3.7 min on 16 vCPUs (AMD EPYC)"}, {"method": "r²SCANh", "program": "our DFT code", "structure_from": "r²SCANh", "calculation": "the dielectric response", "qualified_as": {"refractive index": "of the electrons alone, at long wavelengths", "birefringence": "of the electrons alone, at long wavelengths; in size"}, "values": {"static permittivity": 4.66, "electronic permittivity": 2.49, "refractive index": 1.58, "birefringence": 0.00555}, "details": {"static permittivity": "a mean over directions, with 4.51 along a and 4.97 along c of the calculated I-4 cell", "electronic permittivity": "a mean over directions, with 2.48 along a and 2.5 along c of the calculated I-4 cell", "refractive index": "a mean over directions, with 1.57 along a and 1.58 along c of the calculated I-4 cell"}, "vCPU_hours": 0.94, "longest_run": "Our DFT code, r²SCANh DFPT Γ-point phonons with their ground state (6 atoms, 6×6×6 k-mesh): 2.9 min on 16 vCPUs (AMD EPYC)"}], "GW and the Bethe–Salpeter equation": [{"method": "r²SCAN with independent particles and G₀W₀'s gap", "program": "our DFT code", "structure_from": "r²SCAN", "calculation": "an absorption spectrum", "qualified_as": {"electronic permittivity": "a mean over directions"}, "values": {"electronic permittivity": 2.34}, "vCPU_hours": 0.41, "longest_run": "Our DFT code, G₀W₀@r²SCAN quasiparticle energies with their ground state (6 atoms, 2×2×2 k-mesh, 1,161 bands, 400 eV screening cutoff): 2.2 min on 4 vCPUs (AMD EPYC)", "time_is_shared_with": ["r²SCAN with independent particles and G₀W₀'s gap, at 589 nm", "r²SCAN with independent particles and G₀W₀'s gap, at long wavelengths"]}, {"method": "r²SCAN with independent particles and G₀W₀'s gap, at 589 nm", "program": "our DFT code", "structure_from": "r²SCAN", "calculation": "an absorption spectrum", "qualified_as": {"refractive index": "a mean over directions", "birefringence": "in size"}, "notes": ["A shift to G₀W₀'s gap, with no excitons to draw the absorption back down, tends to make the index and its dispersion too low, most where the gap is wide."], "values": {"refractive index": 1.54, "birefringence": 0.0115}, "vCPU_hours": 0.41, "longest_run": "Our DFT code, G₀W₀@r²SCAN quasiparticle energies with their ground state (6 atoms, 2×2×2 k-mesh, 1,161 bands, 400 eV screening cutoff): 2.2 min on 4 vCPUs (AMD EPYC)", "time_is_shared_with": ["r²SCAN with independent particles and G₀W₀'s gap", "r²SCAN with independent particles and G₀W₀'s gap, at long wavelengths"]}, {"method": "r²SCAN with independent particles and G₀W₀'s gap, at long wavelengths", "program": "our DFT code", "structure_from": "r²SCAN", "calculation": "an absorption spectrum", "qualified_as": {"refractive index": "a mean over directions", "birefringence": "in size"}, "notes": ["A shift to G₀W₀'s gap, with no excitons to draw the absorption back down, tends to make the index and its dispersion too low, most where the gap is wide."], "values": {"refractive index": 1.53, "birefringence": 0.0114}, "vCPU_hours": 0.41, "longest_run": "Our DFT code, G₀W₀@r²SCAN quasiparticle energies with their ground state (6 atoms, 2×2×2 k-mesh, 1,161 bands, 400 eV screening cutoff): 2.2 min on 4 vCPUs (AMD EPYC)", "time_is_shared_with": ["r²SCAN with independent particles and G₀W₀'s gap", "r²SCAN with independent particles and G₀W₀'s gap, at 589 nm"]}]}}